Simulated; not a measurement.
{"subject": "Diffusion of one Ir adatom on Ir(111) with Pd in a quarter of its top layer", "series": ["Ir adatoms on Ir(111), with a solute in a quarter of its top layer, in which the solute changes"], "substrate": "The cell has Ir₆₀Pd₄ and one adatom, in 10.84 × 10.84 Å at 60°, and is 22.1 Å high. It was cut from the fcc crystal (a = 3.834 Å in r²SCAN+rVV10), with close-packed rows along x, and its lowest 32 atoms are held. The added element's arrangement is a chosen model, p(2×2), and wasn't compared with others, such as mixed, clustered or misfitted ones. The clean slab was relaxed in each semilocal method, also from one random shake, which found nothing lower by over 0.02 eV. No other reconstruction was tried, whatever the real face does.", "method": {"r²SCAN+rVV10": "Plane-wave PAW in the DFT code, with a cutoff of 570 eV (the middle of a smooth one), 3 × 3 k-points centred on Γ, Gaussian smearing of 0.15 eV extrapolated to zero, and a dipole correction. Spin is collinear, with a free moment. Each site and saddle is converged to 0.03 eV/Å on DFT's own forces, and each saddle's DFT curvature along its path is negative or nearly zero, unless a doubt says otherwise. Forces had an SCF tolerance of 1e-6 eV an atom, which is looser than the default. Each energy had the default, and the program's search for lower electronic states.", "PBEsol": "Converged in the same way at its own lattice constant (-0.1%), with a cutoff of 420 eV. Its points began at r²SCAN+rVV10's, and it had no search of its own for other sites or paths.", "RPBE": "Converged in the same way at its own lattice constant (+1.4%), with a cutoff of 420 eV. Its points began at r²SCAN+rVV10's, and it had no search of its own for other sites or paths.", "search": "The learned potential PET-MAD-S v1.6.0 and then PET-OMAD-S v1.0.0, corrected to this case's 22 r²SCAN+rVV10 points, proposed the structures. From 9 unlike places it found 2 sites and traced 1 path between sites, and 5 exchanges with one surface atom, of which DFT followed the lowest if it came within about 0.6 eV of the hops. Every energy here is DFT's, but which sites a saddle joins, and the stability of each point in other directions, rest on that corrected potential.", "left_out": "The energies have no zero-point or thermal part, and no spin–orbit coupling. The cell is neutral, and the surface has no defects but those named."}, "known_errors": ["No measurement on a strained, capped, alloyed or partly covered metal was compared. Against 87 measured barriers on flat faces, mostly of metals, r²SCAN+rVV10's median error is 26% (0.08 eV), more often too high than too low, which misses our mark of 20%. Between cases that share an adatom or a substrate and differ by over 0.1 eV, it has the right order in 169 of 186 pairs, with a mean error of 47% of the mean difference. The measurements have errors too, and those of different laboratories sometimes differ severalfold. On the 67 that all three have, the median errors are 25% in r²SCAN+rVV10, 26% in PBEsol and 19% in RPBE.", "Against 26 measured adsorption energies of metal atoms, nearly all on metals, r²SCAN+rVV10's median error is 26% (0.53 eV; always guessing the measured median gives 15%), and it binds too strongly in 21. That misses our mark of 10%.", "A harder search from other starts, begun on another potential, was made for 24 random cases of this sort. It changed none of 31 barriers by over 0.03 eV, and 2 more had a value in only one of the searches. Rearranged structures are only met by chance, and it met one over 0.1 eV below the usual search's lowest in 1 of those cases. In one its lowest site was 1.6 eV (20%) higher.", "In 15 random cases on flat metals, two more layers with a finer k-mesh and more vacuum changed barriers by a mean of 0.01 eV (2% of their mean size) and at most 0.03 eV, and adsorption energies by a mean of 0.04 eV (1% or less of their mean size) and at most 0.14 eV. In 1 case the larger cell gave no barrier. In one more the two cells' lowest sites were unlike structures, 2.8 eV apart.", "In 11 random cases on flat metals, a wider cell changed barriers by a mean of 0.01 eV (3% of their mean size) and at most 0.07 eV, and adsorption energies by a mean of 0.04 eV (1% of their mean size) and at most 0.11 eV. In one more the two cells' lowest sites were unlike structures, 1.1 eV apart."], "meanings": "An adsorption energy is from the clean slab and the free atom, and is negative where the atom binds. A barrier for hopping is the highest saddle on the lowest route that was found from the adatom's lowest site to a copy of it, less that site's energy. A structure counts as rearranged, and not as a site, if an atom of the slab has left its place, or if the adatom lies over 2 Å below where it would touch the slab from above (by covalent radii). In an exchange the adatom takes a surface atom's place, and that atom becomes the adatom. Its barrier also counts from the lowest site.", "energies_eV": {"barrier for hopping, in the easiest direction": {"r²SCAN+rVV10": 1.274, "PBEsol": 1.297, "RPBE": 1.263}, "barrier for exchange with a surface atom": {"r²SCAN+rVV10": 1.467, "PBEsol": 1.662, "RPBE": 1.298}, "adsorption energy": {"r²SCAN+rVV10": -5.847, "PBEsol": -6.532, "RPBE": -5.114}}, "agreement_between_methods": ["The barrier for hopping spans 0.034 eV among these 3 methods, or 3% of their mean size.", "The adsorption energy spans 1.418 eV among these 3 methods, or 24% of their mean size.", "Of the easiest hop and exchange, the easiest hop is lower in r²SCAN+rVV10, PBEsol and RPBE.", "They agree on the sign of each energy that more than one of them gives."], "rates_per_second": {"about": "At 25, 100, 250 and 400 °C, for crossing one copy of that saddle from the site that its barrier counts from, by transition-state theory with no tunnelling or recrossing. Every method takes r²SCAN+rVV10's prefactors, which treat the adatom alone, on a held slab, as a quantum harmonic oscillator. The prefactors haven't been checked against measurements, and an error of 0.1 eV in a barrier changes a rate 49-fold at 25 °C and 5.6-fold at 400 °C.", "hopping, in the easiest direction": {"prefactor": "3.2e12, 3.2e12, 3.2e12, 3.2e12 (from vibrations of 3.1, 3.1 and 4.8 THz at the site, and 2.9 and 5.0 THz across the saddle)", "r²SCAN+rVV10": "9.3e-10, 2.0e-5, 1.7e0, 9.1e2", "PBEsol": "3.8e-10, 9.6e-6, 1.0e0, 6.1e2", "RPBE": "1.4e-9, 2.8e-5, 2.2e0, 1.1e3", "fastest_over_slowest": "3.8, 2.9, 2.1, 1.8"}, "exchange with a surface atom": {"prefactor": "3.2e12, 3.2e12, 3.2e12, 3.2e12 (assumed to be that for hopping in the easiest direction, so these rates may be tenfold off or more)", "r²SCAN+rVV10": "5.1e-13, 4.9e-8, 2.3e-2, 3.3e1", "PBEsol": "2.6e-16, 1.1e-10, 3.1e-4, 1.1e0", "RPBE": "3.6e-10, 9.3e-6, 9.9e-1, 6.0e2", "fastest_over_slowest": "1.4e6, 8.2e4, 3.2e3, 5.3e2"}}, "routes_in_r²SCAN+rVV10": {"barrier for hopping, in the easiest direction": "Routes of this height span the whole plane. On the corrected potential one of them has 2 moves, of 3.1 and 3.1 Å, and advances by (-5.4, 0.0) Å.", "barrier for exchange with a surface atom": "On the corrected potential the Ir atom that is pushed out ends 3.1 Å from where the adatom was."}, "sites_and_saddles_in_r²SCAN+rVV10": {"lowest site": {"place": "an hcp hollow (above an atom of the second layer)", "nearest_neighbours_A": "3 Ir at 2.42", "height_over_the_clean_slab's_outermost_atom_A": 1.62, "most_displaced_atom_of_the_slab": "Ir, by 0.19 Å", "adatom's_Bader_charge_e": -0.1, "adatom's_Hirshfeld_moment_muB": 0.71, "cell's_moment_muB": 1.27, "change_in_the_work_function_eV": -0.41, "atoms_around_the_adatom_A": "Ir 0.00 0.00 0.00; Ir 1.51 0.87 -1.68; Ir 0.00 -1.74 -1.68; Ir -1.51 0.87 -1.68; Pd 0.00 3.14 -1.60; Pd 2.72 -1.57 -1.60; Pd -2.72 -1.57 -1.60; Ir 0.00 0.00 -3.87"}, "saddle of the hop": {"energy_over_the_lowest_site_eV": 1.274, "place": "0.2 Å from a bridge", "nearest_neighbours_A": "1 Ir at 2.34, 1 Pd at 2.51", "height_over_the_clean_slab's_outermost_atom_A": 1.83, "most_displaced_atom_of_the_slab": "Pd, by 0.14 Å", "adatom's_Bader_charge_e": -0.04, "adatom's_Hirshfeld_moment_muB": 1.44, "cell's_moment_muB": 2.25, "change_in_the_work_function_eV": -0.43, "adatom's_rough_share_of_the_motion_along_the_path": 0.93, "atoms_around_the_adatom_A": "Ir 0.00 0.00 0.00; Ir -0.62 -1.12 -1.96; Pd 0.84 1.46 -1.87; Ir -1.88 1.34 -1.90; Ir 2.10 -0.97 -1.90; Ir -3.32 -1.03 -1.97; Ir 0.78 -3.40 -1.97"}, "saddle of the exchange": {"energy_over_the_lowest_site_eV": 1.467, "nearest_neighbours_A": "1 Ir at 2.35, 2 Ir at 2.40", "height_over_the_clean_slab's_outermost_atom_A": 1.31, "most_displaced_atom_of_the_slab": "Ir, by 1.88 Å, with its neighbours 1 Ir at 2.35, 2 Ir at 2.39 Å", "adatom's_Bader_charge_e": -0.07, "adatom's_Hirshfeld_moment_muB": 0.3, "cell's_moment_muB": 0.54, "change_in_the_work_function_eV": -0.05, "adatom's_rough_share_of_the_motion_along_the_path": 0.53, "atoms_around_the_adatom_A": "Ir 0.00 0.00 0.00; Ir 0.00 -2.35 0.04; Ir -1.50 1.22 -1.42; Ir 1.50 1.22 -1.42; Pd 2.74 -1.17 -1.29; Pd -2.74 -1.17 -1.28; Ir 0.00 0.36 -3.57; Pd 0.00 3.51 -1.30; Ir 1.49 -3.54 -1.40; Ir -1.49 -3.54 -1.40"}, "other site 1": {"energy_over_the_lowest_site_eV": 0.17, "place": "an fcc hollow (above no atom of the second layer)", "nearest_neighbours_A": "3 Ir at 2.44", "height_over_the_clean_slab's_outermost_atom_A": 1.74, "most_displaced_atom_of_the_slab": "Ir, by 0.15 Å", "adatom's_Bader_charge_e": -0.09, "adatom's_Hirshfeld_moment_muB": 1.07, "cell's_moment_muB": 2.59, "change_in_the_work_function_eV": -0.45, "atoms_around_the_adatom_A": "Ir 0.00 0.00 0.00; Ir 1.45 -0.84 -1.78; Ir 0.00 1.68 -1.78; Ir -1.45 -0.84 -1.78; Pd 2.73 1.58 -1.73; Pd 0.00 -3.16 -1.73; Pd -2.73 1.58 -1.73"}}, "clean_surface": {"work_function_eV": {"r²SCAN+rVV10": 5.5, "PBEsol": 5.5, "RPBE": 5.23}, "top_layer's_d_band_centre_from_the_Fermi_level_eV": {"r²SCAN+rVV10": {"Ir": -2.21, "Pd": -2.71}}}, "free_atom": {"moment_muB": {"r²SCAN+rVV10": 3.0, "PBEsol": 3.0, "RPBE": 3.0}}, "run_times": ["r²SCAN+rVV10 relaxation of a bulk metal in the DFT code (1 atoms): 12 s on 8 vCPUs (AMD EPYC).", "r²SCAN+rVV10 relaxation of a clean slab (64 atoms): 1,476 s on 16 vCPUs (Intel Xeon).", "search for sites and paths on the learned potential PET-MAD-S v1.6.0 (65 atoms): 430 s on 8 vCPUs (AMD EPYC).", "r²SCAN+rVV10 single points that steer the search in the DFT code, 7 runs (65 atoms): 99 to 312 s each on 16 vCPUs (AMD EPYC, Intel Xeon).", "search for sites and paths on the learned potential PET-OMAD-S v1.0.0, corrected to the DFT points so far, 3 runs (65 atoms): 126 to 438 s each on 8 vCPUs (AMD EPYC).", "r²SCAN+rVV10 points that settle a minimum, and its search for lower states, in the DFT code, 2 runs (65 atoms): 498 to 792 s each on 16 vCPUs (AMD EPYC).", "r²SCAN+rVV10 points that settle a saddle, and its search for lower states, in the DFT code, 2 runs (65 atoms): 1,136 to 1,301 s each on 16 vCPUs (AMD EPYC).", "r²SCAN+rVV10 single point of a clean slab, with the search for lower states, in the DFT code (64 atoms): 895 s on 16 vCPUs (Intel Xeon).", "r²SCAN+rVV10 states of a free atom in the DFT code (1 atoms): 242 s on 8 vCPUs (AMD EPYC).", "r²SCAN+rVV10 single points for the adatom's vibrations in the DFT code, 2 runs (65 atoms): 650 to 719 s each on 16 vCPUs (AMD EPYC).", "PBEsol relaxation of a bulk metal in the DFT code (1 atoms): 8 s on 8 vCPUs (AMD EPYC).", "PBEsol relaxation of a clean slab, 2 runs (64 atoms): 45 to 259 s each on 16 vCPUs (Intel Xeon).", "PBEsol single point of a clean slab, with the search for lower states, in the DFT code (64 atoms): 209 s on 16 vCPUs (AMD EPYC).", "PBEsol states of a free atom in the DFT code (1 atoms): 30 s on 8 vCPUs (AMD EPYC).", "PBEsol points that settle a minimum, and its search for lower states, in the DFT code, 2 runs (65 atoms): 252 to 404 s each on 16 vCPUs (AMD EPYC, Intel Xeon).", "PBEsol points that settle a saddle, and its search for lower states, in the DFT code, 2 runs (65 atoms): 243 to 474 s each on 16 vCPUs (AMD EPYC, Intel Xeon).", "RPBE relaxation of a bulk metal in the DFT code (1 atoms): 9 s on 8 vCPUs (AMD EPYC).", "RPBE relaxation of a clean slab, 2 runs (64 atoms): 28 to 258 s each on 16 vCPUs (Intel Xeon).", "RPBE single point of a clean slab, with the search for lower states, in the DFT code (64 atoms): 211 s on 16 vCPUs (AMD EPYC).", "RPBE states of a free atom in the DFT code (1 atoms): 49 s on 8 vCPUs (AMD EPYC).", "RPBE points that settle a minimum, and its search for lower states, in the DFT code, 2 runs (65 atoms): 416 to 430 s each on 16 vCPUs (Intel Xeon).", "RPBE points that settle a saddle, and its search for lower states, in the DFT code, 2 runs (65 atoms): 414 to 420 s each on 16 vCPUs (AMD EPYC, Intel Xeon)."]}